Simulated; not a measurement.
{"formula": "La5Ir2O12", "space_group": "C2/m", "property": "surface energy and band edges", "of": {"face": "(1 0 0)", "termination": "2 La, with 4 O at 0.46 Å beneath it as cut"}, "method": {"name": "r²SCAN on a slab, with HSE06 for the band edges that are marked so", "program": "dft", "known_error": "Magnets with a gap are untested, and on ten faces of other crystals ionisation energies were on average 0.8 eV too low in r²SCAN and 0.4 eV off in HSE06, and up to 1.7 and 1.1 too low."}, "notes": ["Those differ slightly, which adds to the error of any difference between the runs, and can by itself fail a check.", "The slab was started in the crystal's magnetic order, and no other was tried at the face.", "The moments are sizes, for each element's outermost atoms, however deep those lie. Each is within a sphere whose radius is about 0.4 of its atom's shortest bond, so a change in that bond at the face changes the value by that alone.", "The cut breaks 16.8 La–O (2.43 Å) bonds per nm², for the two new faces together.", "The slab's atoms weren't shaken in DFT, so any distortion that orders the orbitals at the face may have been missed. In our tests with a U on six faces whose ions have a choice of orbitals, shaking lowered two surface energies, by 12 and 23%.", "The slab is bare and stoichiometric. A learned potential (PET-OMat) chose its cut and starting positions, from which r²SCAN relaxed it, with its middle held. A reconstruction may have been missed.", "The values leave out spin–orbit coupling.", "The remaining notes are on the crystal's structure and ground state.", "The magnetic orders were compared without spin–orbit coupling, which is strong on Ir, and can change which is lowest.", "r²SCAN can choose the wrong magnetic order, or give one to a crystal that really has none."], "caution": "The crystal's structure or ground state is in some doubt; see the notes after the results.", "values": {"surface_energy_J_per_m2": 1.24, "ionisation_energy_eV": 2.34, "electron_affinity_eV": 2.03, "ionisation_energy_hse06_eV": 2.72, "electron_affinity_hse06_eV": 1.93, "gap_at_face_eV": 0.31, "tensile_surface_stress_averaged_over_directions_N_per_m": 0.4, "outer_atoms_move_out_from_slab_middle_A": {"La": -0.25}, "moment_within_spheres_of_topmost_atoms_μB": {"Ir": 0.57}, "their_moment_within_spheres_in_the_crystal_μB": {"Ir": 0.6}}, "structure": {"cell": {"a": 12.89, "b": 6.2, "c": 7.67, "beta": 107.08}, "sites": [["La", "2a", 0, 0, 0], ["La", "4i", 0.3055, 0, 0.6646], ["La", "4i", 0.3069, 0, 0.1424], ["Ir", "4h", 0, 0.2464, 0.5], ["O", "4i", -0.0002, 0, 0.3353], ["O", "4i", 0.4989, 0, 0.6676], ["O", "8j", 0.1537, 0.2476, 0.0776], ["O", "8j", 0.159, 0.2627, 0.5792]], "relaxed_in": "r²SCAN", "starting_structure": "a calculated one from the Alexandria database", "slab": {"atoms": 114, "thickness_A": 18.5, "surface_cell": {"a": 9.86, "b": 9.86, "gamma": 77.9}}}, "ground_state": {"method": "r²SCAN", "program": "dft", "energy_above_hull_meV_per_atom": 0, "magnetic_order": "antiferromagnetic"}, "notes_on_the_results": {"notes": ["The remaining notes are on the crystal's structure and ground state.", "The ground state's band edges weren't searched for again with spin–orbit coupling, so its gap with that may be too wide.", "Without a U, the gap in r²SCAN of a compound with moments on an open d shell can be several times too narrow."]}, "run_times": {"this_property": ["The learned potential PET-OMat, first guess at the structure, which DFT may not use (38 atoms): 9 s on 4 vCPUs (AMD EPYC).", "The learned potential PET-OMat, screening and relaxations of candidate slabs, 4 runs: from 2.1 min (at most 96 atoms, 1 face) to 9.8 min (at most 200 atoms, 7 faces) on 16 vCPUs (AMD EPYC), summing to 20 min.", "r²SCAN relaxation in a fixed cell, 7 runs (spin-polarised, cell with vacuum): from 2.1 min (76 atoms, 9 k-points, 6 steps) to 17 min (114 atoms, 8 k-points, 10 steps) on 16 vCPUs (AMD EPYC), summing to 54 min.", "r²SCAN relaxation in a fixed cell (228 atoms, 9 k-points, spin-polarised, cell with vacuum, 6 steps): 9.7 min on 32 vCPUs (AMD EPYC).", "r²SCAN single point, 11 runs (spin-polarised): from 28 s (38 atoms, 54 k-points) to 13 min (152 atoms, 20 k-points, cell with vacuum) on 16 vCPUs (AMD EPYC), summing to 36 min.", "r²SCAN single point (228 atoms, 20 k-points, spin-polarised, cell with vacuum): 16 min on 32 vCPUs (Intel Xeon).", "HSE06 single point with band energies (38 atoms, 12 k-points, bands at 1 k-point, spin-polarised): 60 s on 32 vCPUs (AMD EPYC).", "PBEsol+U single point, 5 runs (38 atoms, 6 k-points, spin-polarised): 11 to 91 s each on 4 vCPUs (AMD EPYC), summing to 4.0 min.", "PBEsol+U search for the lowest filling of the orbitals (38 atoms, 6 k-points, spin-polarised, light settings): 6.1 min on 4 vCPUs (AMD EPYC).", "HSE06 single point with band energies (38 atoms, 12 k-points, bands at 1 k-point, spin-polarised): 8.0 min on 32 vCPUs (Intel Xeon).", "r²SCAN single point with band energies, 3 runs (spin-polarised): from 10 s (38 atoms, 12 k-points, bands at 1 k-point) to 4.2 min (114 atoms, 9 k-points, bands at 14 k-points, cell with vacuum) on 16 vCPUs (AMD EPYC), summing to 4.7 min.", "HSE06 single point, 2 runs (76 atoms, spin-polarised, cell with vacuum): 11 min (4 k-points) and 13 min (6 k-points) on 16 vCPUs (AMD EPYC).", "Together these used 56 vCPU-hours.", "These runs were for 3 cuts of its faces together."]}}